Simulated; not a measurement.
{"formula": "TaCo4Zn", "space_group": "F-43m", "property": "Bader charges", "method": {"name": "r²SCAN, with Bader's analysis of the density", "program": "our DFT code", "known_error": "In our tests on over 100 crystals, our DFT code's and VASP's mean charges of an element differed by 0.01 e in the median, and by about 0.3 e at most, in perchlorates, where our DFT code's match a calculation with all the electrons."}, "notes": ["A Bader charge is not an oxidation state: in a salt it's usually smaller, and in an alloy it also counts how the atoms share the space.", "Our own script averages the atoms' charges, and gives any maximum of the density on a bond between two like atoms of a non-metal or metalloid to those atoms.", "Electrons between the atoms, as in an electride, count as an atom's unless the density has a maximum there.", "The values leave out spin–orbit coupling.", "The remaining notes are on the crystal's structure and ground state.", "r²SCAN puts the magnetic metals Cr, Fe and Co too low in energy beside many of their compounds, so one that has been made can seem unstable, most of all where that element is among its competing phases.", "r²SCAN can give a metal moments that are too large, or that the real one lacks, and can choose the wrong order."], "structure": {"cell": {"a": 6.65}, "sites": [["Ta", "4a", 0, 0, 0], ["Co", "16e", 0.6254, 0.6254, 0.6254], ["Zn", "4c", 0.25, 0.25, 0.25]], "relaxed_in": "r²SCAN", "starting_structure": "a calculated one from the Alexandria database"}, "values": {"mean_charges_e": {"Ta": 1.2, "Co": -0.35, "Zn": 0.19}, "mean_basin_volumes_Å3": {"Ta": 14.2, "Co": 11.8, "Zn": 12.1}}, "ground_state": {"method": "r²SCAN", "program": "our DFT code", "energy_above_hull_meV_per_atom": 105, "magnetic_order": "ferromagnetic"}, "run_times": {"this_property": ["Our DFT code, r²SCAN single point with Bader charges (6 atoms, 12×12×12 k-mesh, spin-polarised): 53 s on 4 vCPUs (AMD EPYC)."]}}